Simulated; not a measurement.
{"material": "amorphous Sb₂₄Ge₁₀Se₆₆", "nominal_atomic_percent": {"Ge": 10.0, "Sb": 24.0, "Se": 66.0}, "how_its_cells_were_made": "A learned potential (a NEP) cooled 6 melts of about 100 atoms (starting temperature 1200 K) at 0.7 K/ps, under 0.3 GPa, and another, PET-MAD, annealed them. VASP, in r²SCAN+rVV10 without spin, then relaxed each glass's atoms and volume at 0 K. The melts were cooled under a load, which was chosen to bring six trial glasses near their measured densities. So fast a quench leaves more disorder than a real glass has, and the composition may really crystallise or unmix.", "cells": 6, "density": {"method": "The volume that VASP's r²SCAN+rVV10 gave after the learned potential's quench.", "known_error": "It was about 4% under the measured density in 32 chalcogenide glasses and films.", "g_per_cm3": 4.83}, "thermal_conductivity": {"method": "Calculated by the harmonic theory of Allen and Feldman, in r²SCAN+rVV10 without spin, by our plane-wave PAW DFT code. That relaxed each cell's atoms again at its volume, to 0.003 eV/Å, and found its force constants by perturbation theory, at 300 eV and Γ. They were interpolated to 4×4×4 wavevectors, with the long-ranged forces of the Born charges. Those forces are left out in cells 2, 3 and 5, where the filled and empty levels at that k-point, which may be a defect's, lie within 0.5 eV, and the levels there are smeared by 0.05 eV. A mode's diffusivity sums its couplings to the others by the heat flux, and we gave that sum's delta function a Gaussian's standard deviation of 0.35 to 0.36 meV, which is four spacings of the lower half of the modes. The modes have Bose–Einstein statistics, and the structure is frozen at every temperature. Anharmonicity, the long free paths of sound waves, any electrons' heat and a film's interfaces are left out.", "known_error": "It usually reads low, and it failed its check on changes. For about 35 chalcogenide glasses and films at room temperature, it gave a median of about 0.75 of the measured value, and 0.6 to 1.15 for eight in ten. Most bulk selenides read about 0.7, as did Ge₂Sb₂Te₅, the best-measured film, while one laboratory's films and two Te-rich glasses mostly read high. It followed the changes among bulk Ge–Ga–Se glasses, but among like tellurides it did worse than assuming none. Other temperatures are unchecked, and many such glasses soften or crystallise below 600 K.", "numerical_tests": "In tests on about ten chalcogenide cells, another k-point moved the value at 300 K by up to 4%, and the recommended 500 eV by about 1% at most. Leaving out the Born charges' forces lowered it by 2 to 6%. VASP's force constants, with our own sum, gave 7% more in one cell. Twice the atoms moved GeSe₂'s by −1 ± 3%.", "cautions": ["Some of these results are doubtful; see the notes after them."], "at_300_k_w_per_m_k": 0.148, "its_standard_error_over_the_cells": 0.003, "by_cell_at_300_k_w_per_m_k": {"1": 0.158, "2": 0.151, "3": 0.142, "4": 0.156, "5": 0.14, "6": 0.14}, "thermal_diffusivity_at_300_k_mm2_per_s": 0.114, "by_temperature_w_per_m_k": {"100 K": 0.135, "150 K": 0.142, "200 K": 0.145, "250 K": 0.147, "300 K": 0.148, "400 K": 0.149, "500 K": 0.149, "600 K": 0.149}, "notes_on_the_results": {"cautions": ["In cell 5, some interpolated modes away from Γ are imaginary, and are left out."]}}, "minimum_thermal_conductivity": {"method": "Cahill and Pohl's formula, for comparison, with the speeds of sound from Voigt's averages of VASP's r²SCAN+rVV10 elastic constants. For those a learned potential proposed how the ions follow a strain.", "known_error": "It reads high. For about 35 chalcogenides, the value at 300 K was a median 1.3 times the measured one, and 1.1 to 2.1 for eight in ten. Such cells' Young's moduli average about 14% under the measured ones, so the speeds are probably a little low.", "longitudinal_and_transverse_speeds_km_per_s": [2.25, 1.21], "at_300_k_w_per_m_k": 0.26, "at_high_temperature_w_per_m_k": 0.27}, "thermodynamics": {"method": "Our harmonic sums over the same r²SCAN+rVV10 modes of our DFT code, at constant volume.", "known_error": "They weren't checked against measurements. They leave out anharmonicity, expansion, the glass transition and the configurational entropy.", "heat_capacity_j_per_g_k": {"100 K": 0.206, "150 K": 0.24, "200 K": 0.256, "250 K": 0.265, "300 K": 0.269, "400 K": 0.275, "500 K": 0.277, "600 K": 0.278}, "vibrational_entropy_at_300_k_j_per_k_and_mole_of_atoms": 43.3, "zero_point_energy_mev_per_atom": 24.3}, "vibrations": {"method": "Our sums over the same harmonic r²SCAN+rVV10 modes and Allen–Feldman diffusivities of our DFT code, with the cells pooled. A participation ratio is 1 where all atoms share a mode's energy equally.", "known_error": "They weren't checked against measurements. In four cells of various glasses, VASP's wavenumbers agreed within about 5 cm⁻¹ (root mean square). So small a cell describes the lowest band poorly, and overstates a localised mode's participation ratio.", "columns": ["per cent of the modes", "their mean diffusivity in mm²/s", "per cent of the conductivity at 300 K", "their mean participation ratio at Γ", "per cent of the infrared intensity at Γ, by the Born charges of cells 1, 4 and 6"], "by_wavenumber_per_cm": {"0 to 20": [2.9, 0.461, 12.4, 0.4, 0.3], "20 to 40": [9.4, 0.287, 24.7, 0.48, 1.8], "40 to 60": [11.8, 0.196, 21.2, 0.47, 3.5], "60 to 80": [11.6, 0.144, 15.2, 0.44, 5.5], "80 to 100": [11.0, 0.102, 10.1, 0.41, 7.7], "100 to 120": [8.4, 0.067, 5.1, 0.32, 7.5], "120 to 140": [4.9, 0.043, 1.9, 0.2, 6.4], "140 to 160": [2.5, 0.023, 0.5, 0.08, 6.2], "160 to 180": [4.6, 0.041, 1.7, 0.13, 16.7], "180 to 200": [8.9, 0.047, 3.6, 0.23, 12.6], "200 to 220": [8.2, 0.034, 2.4, 0.19, 8.0], "220 to 240": [3.7, 0.014, 0.4, 0.08, 3.9], "240 to 260": [3.4, 0.007, 0.2, 0.06, 4.6], "260 to 280": [3.8, 0.011, 0.3, 0.07, 6.1], "280 to 300": [3.4, 0.011, 0.3, 0.05, 6.1], "300 to 320": [1.5, 0.005, 0.1, 0.04, 3.1]}}, "dielectric_response": {"method": "Perturbation theory in r²SCAN+rVV10 by our DFT code, on one shifted k-point, with the ions' part from the harmonic modes at Γ. One soft mode can dominate that part in a cell, so these are medians over cells 1, 4 and 6.", "known_error": "These weren't checked against measurements, and defect levels in a quenched cell's gap can inflate them. In 99 chalcogenide cells the electronic constant was a median 6% above that of a method in VASP, and the static one 9%. In cells 1 and 4, the program warned that the k-points may be too few for this response.", "electronic_dielectric_constant": 9.19, "static_dielectric_constant": 19.5, "mean_born_charges_e": {"Ge": 2.56, "Sb": 3.1, "Se": -1.52}}, "run_times": ["r²SCAN+rVV10 relaxation, perturbation theory with a field and Allen–Feldman sums in our DFT code, 3 runs (100 atoms): 1,024 to 1,209 s each on 16 vCPUs (AMD EPYC).", "r²SCAN+rVV10 relaxation, perturbation theory and Allen–Feldman sums in our DFT code, 3 runs (100 atoms): 940 to 1,194 s each on 16 vCPUs (AMD EPYC)."]}